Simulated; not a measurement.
{"formula": "K4Pa3SnO12", "space_group": "Im-3m", "property": "magnetic ground state among collinear orders", "method": {"name": "r²SCAN", "program": "dft", "known_error": "On oxides and halides that come out as metals without a U in our tests, it told rightly whether a magnet has a net moment or is an antiferromagnet in 25 of 44, and gave moments to 32 of 38 that have no magnetic order. Its competing phases and elements may have used any of our builds. Put on one zero, their energies agreed within 0.13 meV per atom in nine of ten, but about one magnetic run in fifty ended in another state."}, "notes": ["The moments are spins alone, and a site's is that within a sphere whose radius is about 0.4 of its atom's shortest bond.", "A label such as O1 counts that element's sites, in the structure's order.", "The values with spin–orbit coupling rest on a further run, with no atom moved and the spins started along c. All the others leave it out.", "Few compounds of Pa have been made, so a missing competing phase is likelier than usual.", "Without a U, r²SCAN can turn an insulating oxide or halide with moments into a metal.", "r²SCAN can give a metal moments that are too large, or that the real one lacks, and can choose the wrong order."], "caution": "Some of these results are doubtful; see the notes after them.", "values": {"magnetic_order": "ferromagnetic", "kind_of_order_is_decided_in_this_method": false, "net_moment_μB_per_formula_unit": 1.0, "magnetisation_T": 0.037, "site_moments_μB": {"O1": 0.06, "O2": 0.1}, "spin_polarisation_at_fermi_level_percent": -92, "whole_band_gap_of_the_insulating_spin_eV": 3.86, "with_spin_orbit": {"net_spin_moment_μB_per_formula_unit": 0.0}, "without_it_on_the_same_k_points": {"net_spin_moment_μB_per_formula_unit": 1.0}, "list_of_orders": [{"order": "parallel spins", "energy_meV_per_magnetic_atom": 0}, {"order": "no moments", "energy_meV_per_magnetic_atom": 2.5}]}, "structure": {"cell": {"a": 8.581}, "sites": [["K", "8c", 0.25, 0.25, 0.25], ["Pa", "6b", 0, 0.5, 0.5], ["Sn", "2a", 0, 0, 0], ["O", "12d", 0.25, 0, 0.5], ["O", "12e", 0.2458, 0, 0]], "relaxed_in": "r²SCAN", "starting_structure": "a calculated one from the Alexandria database"}, "ground_state": {"method": "r²SCAN", "program": "dft", "energy_above_hull_meV_per_atom": 66}, "notes_on_the_results": {"notes": ["By their coarse meshes of k-points, the list's energies can be several meV off.", "The polarisation is averaged over about 0.1 eV, and is negative since it favours the minority spin.", "The magnetic order is undecided, since the lowest states are too close to rank with confidence. One of them has no moments, and the values are for another.", "No state is clearly lower than this one, of those found from eight collinear starts. The list's distances and energies, per O, are from rougher runs with fewer k-points, on the structure relaxed from parallel spins. With the full k-points, and relaxed only where that promised a gain, the best other state lies 2.3 meV per O higher. One rougher run, whose opposed spins are slight within the atomic spheres, ended 1.3 meV per O above parallel spins, and isn't counted among the other states.", "The ground state's Fermi level lies less than 0.1 eV below a gap of about 3.7 eV, with 1 hole between them for every 20 atoms. A functional without exact exchange, or a high symmetry, can spread out a carrier that the real crystal traps. It is a half-metal, with its gap in the majority spin. The polarisation's average reaches an edge of that gap, so the polarisation isn't a half-metal's 100% in the other spin, and the crystal may only be near one.", "Its states at the Fermi level have no value with spin–orbit coupling, since the ground state and the further runs with it and without it don't all have the same net moment, which may or may not be the coupling's doing.", "The moments vanish in a run with spin–orbit coupling, so the magnetic order that is given may exist only without it."]}}